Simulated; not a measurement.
{"formula": "AgSn2Te4", "space_group": "R-3m", "property": "relaxed structure and formation energy", "method": {"name": "r²SCAN+rVV10", "program": "dft", "known_error": "On layered crystals in our tests, it missed measured formation enthalpies by 0.08 eV per atom and volumes by 1.9% on average. Its competing phases and elements may have used any of our builds. Put on one zero, their energies agreed within 0.13 meV per atom in nine of ten, but about one magnetic run in fifty ended in another state."}, "notes": ["A learned potential took the relaxation's first steps, and DFT finished it. No distortion of lower symmetry was looked for, except any that an order of spins or orbitals brings, so the crystal may be unstable against one.", "The values with spin–orbit coupling rest on a further run, with no atom moved. All the others leave it out.", "The hull is built from a list of measured and predicted phases of these elements, in the same method. Most of those were relaxed by a learned potential and then loosely by DFT, which in a few left the potential's cell as it was.", "In our tests the cohesive energies of 22 transition metals missed by 0.4 eV per atom on average, and a compound carries its elements' errors in proportion.", "The states at the Fermi level are averaged over about 0.1 eV.", "A label such as Te1 counts that element's sites, in the structure's order.", "The formation energy is relative to fcc Ag, grey Sn and trigonal Te.", "Our list of phases has no other structure of this formula, so none was compared."], "structure": {"cell": {"a": 4.207, "c": 40.416}, "sites": [["Ag", "3a", 0, 0, 0], ["Sn", "6c", 0, 0, 0.4207], ["Te", "6c", 0, 0, 0.1286], ["Te", "6c", 0, 0, 0.2929]], "relaxed_in": "r²SCAN+rVV10", "before_relaxation": {"source": "a calculated one from the Alexandria database", "space_group": "R-3m", "cell": {"a": 4.278, "c": 39.959}, "sites": [["Ag", "3a", 0, 0, 0], ["Sn", "6c", 0, 0, 0.4223], ["Te", "6c", 0, 0, 0.1313], ["Te", "6c", 0, 0, 0.2933]]}}, "values": {"formation_energy_eV_per_atom": -0.199, "energy_above_hull_meV_per_atom": 4, "cohesive_energy_eV_per_atom": 3.07, "band_gap_eV": 0.0, "states_at_fermi_level_per_eV_per_atom": 0.31, "unenhanced_sommerfeld_coefficient_mJ_per_K2_per_mol_of_atoms": 0.73, "density_g_per_cm3": 6.88, "volume_Å3_per_atom": 29.5, "magnetic_order": "none", "formation_energy_with_spin_orbit_eV_per_atom": -0.196, "band_gap_with_spin_orbit_eV": 0.0, "states_at_fermi_level_with_spin_orbit_per_eV_per_atom": 0.35, "dimensions_of_bonding": 2, "is_polar": false, "nearest_neighbours_Å": {"Ag–Te": 2.93, "Sn–Te": 2.94}, "neighbours": {"Ag": "6 Te at 2.93 Å [AgTe₆ octahedron]", "Sn": "6 Te (3 at 2.94 and 3 at 3.08 Å) [SnTe₆ octahedron]", "Te1": "3 Sn at 2.94 Å", "Te2": "3 Ag at 2.93 Å and 3 Sn at 3.08 Å"}, "lowest_mixture_of_other_formulas": [{"formula": "AgSnTe2", "space_group": "R-3m", "share_of_atoms": 0.571, "formation_energy_eV_per_atom": -0.208, "structure_is_by_analogy": true}, {"formula": "Sn3Te4", "space_group": "R-3m", "share_of_atoms": 0.333, "formation_energy_eV_per_atom": -0.252, "structure_is_from": "Alexandria"}, {"formula": "Te", "share_of_atoms": 0.095}], "energy_above_that_mixture_meV_per_atom": 4}, "notes_on_the_results": {"notes": ["Through its 6 Te, Ag shares edges with 6 Ag and 6 Sn, and corners with 6 Sn. Through its 6 Te, Sn shares edges with 3 Ag and 6 Sn, and corners with 3 Ag.", "The strongest bonds, judged by their lengths, form layers, and the shortest contact between those is Te–Te at 3.92 Å.", "The relaxed crystal is itself among the listed phases, one from Alexandria.", "No lower state came from starting with parallel spins."]}, "run_times": {"relaxation_and_ground_state": ["The learned potential PET-MAD, first guess at the structure, which DFT may not use (7 atoms): 16 s on 4 vCPUs (AMD EPYC).", "r²SCAN+rVV10 single point, 4 runs (7 atoms): from 9 s (169 k-points, light settings) to 12 s (169 k-points, spin-polarised, light settings) on 4 vCPUs (AMD EPYC), summing to 43 s.", "r²SCAN+rVV10 relaxation, 2 runs (7 atoms): 9 s (432 k-points, 6 steps) and 11 s (196 k-points, 7 steps) on 16 vCPUs (AMD EPYC).", "r²SCAN+rVV10 single point with band energies (7 atoms, 256 k-points, bands at 111 k-points): 9 s on 16 vCPUs (AMD EPYC).", "r²SCAN+rVV10 single point with density of states (7 atoms, 98 k-points, 784-point k-mesh for the density of states): 20 s on 4 vCPUs (AMD EPYC).", "r²SCAN+rVV10+SOC single point with density of states (7 atoms, 98 k-points, 784-point k-mesh for the density of states): 17 s on 16 vCPUs (AMD EPYC).", "Together these used 18 vCPU-minutes."]}}